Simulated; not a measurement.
{"formula": "WSeS", "space_group": "P-3m1", "property": "Raman spectrum", "method": {"name": "harmonic modes at Γ, from force constants by displacements in r²SCAN+rVV10, and Born charges and Raman tensors by perturbation theory in r²SCAN, with Placzek's formula for a powder's areas at 532 nm and 300 K, off resonance", "program": "The DFT code, with our own scripts for the modes, their symmetries and their areas", "known_error": "In our tests on 40 insulators, half of 110 measured Raman lines were met within 1.4%, and nine in ten within 7%; the line of largest area was the one that is measured strongest in 8 of 10 crystals (whose spectra we took from memory), and no efficiency was set against a measured one."}, "notes": ["Strongest means of largest area. Widths aren't calculated, and a narrow line may stand taller.", "Only a few kinds of bond are examined in naming a mode's motion, so it may also stretch others.", "The values leave out spin–orbit coupling.", "The remaining notes are on the crystal's structure and ground state.", "With spin–orbit coupling a gap in r²SCAN+rVV10 is usually too narrow, so it needn't be nearer the real one than the gap without."], "caution": "Some of these results are doubtful; see the notes after them.", "values": {"lines_allowed_by_symmetry": 12, "strongest_line_cm-1": 255, "strongest_line_percent_of_area": 41, "strongest_line_efficiency_1e-9_per_cm_per_sr": 1900, "total_efficiency_1e-9_per_cm_per_sr": 4600, "lines": [{"frequency_cm-1": 16, "symmetry": "Eg", "area_percent_of_strongest": null, "kinetic_energy_and_motion": "W 61%, Se 31%"}, {"frequency_cm-1": 24, "symmetry": "Eg", "area_percent_of_strongest": null, "kinetic_energy_and_motion": "W 68%, S 17%, Se 15%"}, {"frequency_cm-1": 28, "symmetry": "A1g", "area_percent_of_strongest": null, "kinetic_energy_and_motion": "W 60%, Se 33%"}, {"frequency_cm-1": 41, "symmetry": "A1g", "area_percent_of_strongest": null, "kinetic_energy_and_motion": "W 69%, S 18%"}, {"frequency_cm-1": 178, "symmetry": "Eg", "area_percent_of_strongest": "<1", "kinetic_energy_and_motion": "Se 100%; stretches W–Se"}, {"frequency_cm-1": 252, "symmetry": "Eg", "area_percent_of_strongest": 19, "kinetic_energy_and_motion": "Se 54%, W 46%; stretches W–Se"}, {"frequency_cm-1": 255, "symmetry": "A1g", "area_percent_of_strongest": 100, "kinetic_energy_and_motion": "Se 100%; stretches W–Se"}, {"frequency_cm-1": 291, "symmetry": "Eg", "area_percent_of_strongest": "<1", "kinetic_energy_and_motion": "S 100%; stretches W–S"}, {"frequency_cm-1": 315, "symmetry": "A1g", "area_percent_of_strongest": "<1", "kinetic_energy_and_motion": "Se 54%, W 46%; stretches W–Se"}, {"frequency_cm-1": 346, "symmetry": "Eg", "area_percent_of_strongest": 80, "kinetic_energy_and_motion": "S 74%, W 26%; stretches W–S"}, {"frequency_cm-1": 421, "symmetry": "A1g", "area_percent_of_strongest": 42, "kinetic_energy_and_motion": "S 99%; stretches W–S"}, {"frequency_cm-1": 431, "symmetry": "A1g", "area_percent_of_strongest": "<1", "kinetic_energy_and_motion": "S 76%, W 24%; stretches W–S"}], "optical_modes_by_where_symmetry_allows_them": {"Raman": "6A1g + 6Eg", "infrared": "5A2u + 5Eu"}, "mean_electronic_permittivity": 11.3}, "structure": {"cell": {"a": 3.232, "c": 25.659}, "sites": [["W", "2d", "1/3", "2/3", 0.1207], ["W", "2d", "1/3", "2/3", 0.6293], ["Se", "2d", "1/3", "2/3", 0.3048], ["Se", "2d", "1/3", "2/3", 0.4365], ["S", "2d", "1/3", "2/3", 0.8191], ["S", "2d", "1/3", "2/3", 0.9393]], "relaxed_in": "r²SCAN+rVV10", "starting_structure": "a calculated one from the Alexandria database"}, "ground_state": {"method": "r²SCAN+rVV10", "program": "dft", "energy_above_hull_meV_per_atom": 13, "magnetic_order": "none"}, "notes_on_the_results": {"notes": ["Its lines under 50 cm⁻¹ aren't counted among the strongest, in the shares or in the efficiencies. They lie close to the laser's own line, and their areas go nearly as the inverse square of an unsure frequency. As calculated, and in percent of the strongest line above 50 cm⁻¹, those areas are under 1 at 16, 12 at 24, 2 at 28 and under 1 at 41 cm⁻¹.", "The line at 346 cm⁻¹ is 80% as strong as the strongest, so the calculation's error could make them change places.", "In the vibration at 255 cm⁻¹, with the largest move of an atom taken as 0.1 Å, the first-order changes of length include +0.07 Å for W–Se (2.52 Å long).", "For the three strongest lines above 50 cm⁻¹, the sites with at least 15% of the kinetic energy are: Se1 (50%) and Se2 (50%) in the A1g line at 255 cm⁻¹; S2 (38%), S1 (37%) and W1 (26%) in the Eg line at 346 cm⁻¹; S1 (63%) and S2 (36%) in the A1g line at 421 cm⁻¹. An element's sites are numbered in the structure's order.", "With a least direct gap of only 0.94 eV in r²SCAN+rVV10, the Raman strengths are rough, and in our test a gap of 1.2 eV gave ZnO the wrong strongest line. They grow fast as a gap narrows, so any error in the gap shows in them, and a laser of 2.33 eV that is near the real gap, or above it, gives other strengths, by resonance.", "The lowest frequency is too near zero to tell whether the crystal would distort, since for such a vibration a real one under 20 cm⁻¹ can't be told from an imaginary one.", "In its harmonic spectrum, by frozen waves, a mode at Γ or on the zone's boundary is too soft, beside the calculation's noise, to be sure of its frequency or that it's real.", "The remaining notes are on the crystal's structure and ground state.", "At its size, the gap in r²SCAN+rVV10 is typically 20 to 40% too narrow, by our tests, and can be under half the real one."]}, "run_times": {"this_property": ["r²SCAN+rVV10 finite-difference Γ-point phonons with their ground state (12 atoms, 144 k-points): 93 s on 16 vCPUs (AMD EPYC).", "r²SCAN DFPT permittivity and Born charges with their ground state (12 atoms, 144 k-points, further k-points of its own for the field's response): 28 s on 16 vCPUs (AMD EPYC).", "r²SCAN DFPT Raman tensors and χ⁽²⁾ with their ground state (12 atoms, 49 k-points, 392-point k-mesh for the density and further k-points of its own for the field's response): 4.7 min on 16 vCPUs (AMD EPYC).", "Together these used 1.8 vCPU-hours."]}}